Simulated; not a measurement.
{"formula": "Y2ScHfP4", "space_group": "P2/m", "property": "Bader charges", "method": {"name": "r²SCAN, with Bader's analysis of the density", "program": "our DFT code", "known_error": "In our tests on over 100 crystals, our DFT code's and VASP's mean charges of an element differed by 0.01 e in the median, and by about 0.3 e at most, in perchlorates, where our DFT code's match a calculation with all the electrons."}, "notes": ["A Bader charge is not an oxidation state: in a salt it's usually smaller, and in an alloy it also counts how the atoms share the space.", "Our own script averages the atoms' charges, and gives any maximum of the density on a bond between two like atoms of a non-metal or metalloid to those atoms.", "Electrons between the atoms, as in an electride, count as an atom's unless the density has a maximum there.", "The values leave out spin–orbit coupling."], "structure": {"cell": {"a": 6.684, "b": 3.858, "c": 6.699, "beta": 109.31}, "sites": [["Y", "1a", 0, 0, 0], ["Y", "1e", 0.5, 0.5, 0], ["Sc", "1f", 0, 0.5, 0.5], ["Hf", "1g", 0.5, 0, 0.5], ["P", "2m", 0.2467, 0, 0.7326], ["P", "2n", 0.2582, 0.5, 0.2683]], "relaxed_in": "r²SCAN", "starting_structure": "a calculated one from the Alexandria database"}, "values": {"mean_charges_e": {"Y": 1.8, "Sc": 1.7, "Hf": 1.93, "P": -1.81}, "mean_basin_volumes_Å3": {"Y": 14.6, "Sc": 10.7, "Hf": 13.6, "P": 27.4}}, "ground_state": {"method": "r²SCAN", "program": "our DFT code", "energy_above_hull_meV_per_atom": 5, "magnetic_order": "none"}, "run_times": {"this_property": ["Our DFT code, r²SCAN single point with Bader charges (8 atoms, 560 k-points): 11 s on 16 vCPUs (AMD EPYC)."]}}